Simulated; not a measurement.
{"formula": "Zn3In2Se6", "space_group": "R3", "property": "point defect", "of": {"defect": "Sn on In's site", "site": ["In", "3a", 0, 0, 0.4964]}, "method": {"name": "r²SCAN+rVV10 supercell at one k-point, searched from several starting structures in PBEsol, corrected for its size, and set against HSE06's band edges", "program": "VASP 6.6.1, with our DFT code for the band edges and the permittivity, and pydefect 0.10.1 for the correction"}, "notes": ["Charges from +1 to −1 were calculated, in a supercell of 55 atoms whose images lie 10.4 Å apart. There, at one mean-value k-point, away from Γ, VASP relaxed twelve defect structures with PBEsol, and then, with r²SCAN+rVV10, the best at each charge that the defect held. A relaxation stops, often at its first step in the second functional, once it is predicted to gain under 4 meV more in the first or 8 meV in the second, and that gain is counted. One that runs out of steps may have up to 50 meV left. The size correction (after Kumagai and Oba) uses a static permittivity of 9.7 to 11.1 by axis. Of two sites it is on the one that is lowest at a charge of +1, by 0.04 eV in PBEsol. Its other charges were started only there, and on another site its levels may differ.", "Only the nearest neighbours are listed, so longer bonds may be left out.", "The remaining notes are on the crystal's structure and ground state.", "The gap in r²SCAN+rVV10 is typically 20 to 30% too narrow, by our tests."], "caution": "Some of these results are doubtful; see the notes after them.", "values": {"host_band_gap_eV": 1.88, "stable_charges": [1, 0], "further_charges_may_be_stable": true, "transition_levels": [{"charges": "+1/0", "above_valence_band_eV": null, "below_conduction_band_eV": null}], "formation_energy_with_fermi_level_at_valence_band_top_eV": {"+1": -0.57, "0": null, "-1": 2.73}, "formation_energy_with_fermi_level_in_mid_gap_eV": 0.37, "growth_for_these_energies": {"favours_the_defect": "most", "chemical_potentials_from_elements_at_0_K_eV": {"Sn": -0.58, "In": -1.19}, "in_equilibrium_with": ["the phases into which the crystal would decompose, in its place", "solid ZnSe from the Materials Project", "solid ZnIn₂Se₄ from the Materials Project", "solid SnSe₂ from the Materials Project", "solid SnSe from the Materials Project"]}, "unpaired_electrons": {"+1": 0, "0": 1}}, "structure": {"cell": {"a": 6.956, "c": 19.848}, "sites": [["Zn", "9b", 0.0016, 0.3139, 0], ["In", "3a", 0, 0, 0.1632], ["In", "3a", 0, 0, 0.4964], ["Se", "3a", 0, 0, 0.2957], ["Se", "3a", 0, 0, 0.6279], ["Se", "3a", 0, 0, 0.9503], ["Se", "9b", 0.0363, 0.3699, 0.456]], "relaxed_in": "r²SCAN+rVV10", "starting_structure": "a calculated one, made by putting other elements into a structure from the Materials Project or the Crystallography Open Database and relaxing it with the learned potential PET-OMat"}, "ground_state": {"method": "r²SCAN+rVV10", "program": "our DFT code", "energy_above_hull_meV_per_atom": 19, "magnetic_order": "none"}, "notes_on_the_results": {"notes": ["Aligned by the mean electrostatic potential, HSE06's valence-band top lies 0.30 eV below r²SCAN+rVV10's, and its conduction-band bottom 0.20 eV above r²SCAN+rVV10's, whose gap is 1.38 eV with the supercell's settings. Unless it is said below, a deep level stays put while those edges move, so its depth changes by that edge's shift.", "It isn't known whether the defect can turn negative.", "At a charge of +1, it has 4 Se at 2.54 to 2.57 Å, where In had 4 Se at 2.58 to 2.61 Å. At a charge of 0 the defect has the localised electron. 26% of its orbital is on one Sn, with 57% in all on four Se nearby. The Sn's 4 bonds to Se, of 2.54 to 2.57 Å, lengthen by 0.15 Å.", "At a charge of −1 it or the atoms near it can rearrange, but the best such structure that was found misses being stable by 0.03 eV where it comes nearest: it has 4 Se at 2.82 to 2.89 Å, where In had 4 Se at 2.58 to 2.61 Å.", "These energies put the crystal 19 meV per atom above its competing phases of other formulas, which is within the functional's error, so it is taken as level with them, which narrows the chemical potentials' range or fixes them.", "The following capture's numbers are only for information, and aren't settled, since the energy of one of its two charges isn't. At a charge of 0 the defect can capture a hole from the valence-band top, which frees 1.39 eV. The atoms then move, by 3.4 amu^½ Å in mass-weighted distance, and give 0.50 eV to phonons, so the emission peaks at 0.89 eV. Of that relaxation, 0.08 eV is the correction for the cell's size, mostly for the ions' polarisation beyond it. The motion and its forces are only those within the cell. By the forces that set off that motion, the phonons' mean energy is 20 meV, and so the Huang–Rhys factor is 25. That makes the band 0.24 eV wide at half its height in the cold, and 0.39 eV at 300 K. The two states' parabolas cross 0.39 eV up, which is the classical barrier to capture without light. Any error in HSE06's gap passes into these energies.", "At a charge of 0 the electron is loosely trapped. In our tests such ones came out up to 1.1 eV deeper than in HSE06, so that charge's energy and levels aren't settled.", "These numbers aren't settled, and are only for information. With the Fermi level at the valence-band top, the formation energy came out at 0.81 eV at a charge of 0. A localised carrier's energy is from an orbital of the distorted cell without it, and moves with its band edge from r²SCAN to HSE06. Counted from the valence-band top, the runs put the level (+1/0) at 1.39 eV.", "With the Fermi level less than 0.57 eV above the valence-band top its energy is below zero, so it would form until it had pushed the Fermi level back."], "on_the_method": {"known_error": "Twenty donors' levels were 0.15 eV from measured ones on average, but the seven deeper than 0.1 eV were 0.4 off and the worst 1.4; formation energies were 0.5 eV off for Schottky and Frenkel pairs, nearly all in halides, and a like calculation of neutral oxygen vacancies was 0.8 eV off."}}, "run_times": {"this_property": ["Our DFT code, r²SCAN single point, 2 runs (11 atoms): 11 s (50 k-points) and 24 s (162 k-points) on 4 vCPUs (AMD EPYC).", "Our DFT code, r²SCAN single point with band energies, 4 runs (11 atoms): from 11 s (50 k-points, bands at 3 k-points) to 28 s (81 k-points, bands at 4 k-points) on 4 vCPUs, summing to 77 s.", "Our DFT code, HSE06 single point (11 atoms, 4×4×4 k-mesh): 53 s on 16 vCPUs (AMD EPYC).", "Our DFT code, r²SCAN DFPT Γ-point phonons, permittivity and Born charges with their ground state (11 atoms, 98 k-points, further k-points of its own for the field's response): 72 s on 16 vCPUs (AMD EPYC).", "pydefect, finite-size charge corrections, 17 runs: 2 to 5 s each on 4 vCPUs, summing to 49 s.", "Its runs, timed or not, include those on the perfect crystal, and any on an element, but not those behind its hull of competing phases."]}}